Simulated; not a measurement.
{"formula": "LaGaBi2", "space_group": "P6/mmm", "property": "orbital make-up of the electronic states", "method": {"name": "r²SCAN+rVV10, with Löwdin's projections of the states", "program": "our DFT code", "known_error": "In our tests on 61 crystals, our DFT code and VASP agreed within 0.05 eV on a centre and 1 point on a share nine times in ten, but another choice of orbitals often changes a share by 10 to 60% of itself, and typically moves a centre by 0.1 eV, or by 0.3 for an early metal's d and 0.7 for a metal's p."}, "notes": ["Our DFT code projects the states on free atoms' orbitals, made orthogonal by Löwdin's method, and our own script averages over energy, so counts and shares are approximate.", "A shell's centre is the mean energy of the middle 80% of its filled states, over all its element's atoms, and its marks are the means around their 10% and 90% points. Its count includes its share of the bonds, so a formally empty shell has one too.", "Energies are from the Fermi level, and states are counted down to −12 eV, or −17 for La 5d, Ga 4s, Ga 4p, Bi 6s and Bi 6p. A shell may have gaps between its marks, so its centre is a mean and needn't be a level. Weight in a distant band can pull a mark far out, and the centre too.", "Densities of states are of both spins, and are converged to about 5%, except beside narrow peaks and in dips. Those at the Fermi level are averaged over about 0.1 eV, so beside a steep edge they take in its tail.", "The rest of the states lies in shells that aren't named, such as most elements' outer s, or in no orbital, as between the atoms. Most metals' empty p shells aren't projected on, so their neighbours' counts and shares take in part of that weight.", "The d shell of La is wide enough to take in part of the neighbours' states, so its weight in the filled states and at the Fermi level can be too high.", "The f shell of La is empty in the free atom, so its count is mixed in from other states, and its weight in the filled states and at the Fermi level depends much on the projection.", "These states are calculated without spin–orbit coupling, which would split Bi 6p."], "structure": {"cell": {"a": 13.621, "c": 4.364}, "sites": [["La", "6l", 0.2257, 0.4514, 0], ["Ga", "6j", 0.1813, 0, 0], ["Bi", "1b", 0, 0, 0.5], ["Bi", "2d", "1/3", "2/3", 0.5], ["Bi", "3f", 0.5, 0, 0], ["Bi", "6k", 0.3243, 0, 0.5]], "relaxed_in": "r²SCAN+rVV10", "starting_structure": "a measured one from the Crystallography Open Database"}, "values": {"filled_shells": {"La 5d": {"electrons_per_atom": 2.1, "centre_eV": null, "lower_mark_eV": null, "upper_mark_eV": -0.8}, "La 4f": {"electrons_per_atom": 0.2, "centre_eV": -1.23, "lower_mark_eV": -4.2, "upper_mark_eV": -0.3}, "Ga 4s": {"electrons_per_atom": 1.1, "centre_eV": -6.41, "lower_mark_eV": -9.8, "upper_mark_eV": -2.4}, "Ga 4p": {"electrons_per_atom": 2.0, "centre_eV": null, "lower_mark_eV": null, "upper_mark_eV": -0.9}, "Bi 6s": {"electrons_per_atom": 1.7, "centre_eV": -10.61, "lower_mark_eV": -12.0, "upper_mark_eV": -7.2}, "Bi 6p": {"electrons_per_atom": 3.3, "centre_eV": -2.13, "lower_mark_eV": -5.0, "upper_mark_eV": -0.7}}, "states_at_the_fermi_level_per_eV_per_atom": 0.26, "mean_states_per_eV_per_atom_in_ranges_from_the_fermi_level": {"−1.5 to 0 eV": 0.68, "−0.3 to 0 eV": 0.29, "0 to 0.3 eV": 0.24, "0 to 1.5 eV": 0.33}, "shares_at_the_fermi_level_percent": {"Bi 6p": 52, "Ga 4p": 21, "La 5d": 11, "La 4f": 5, "Ga 4s": 4, "Bi 6s": 4, "the rest": 2}, "states_at_the_fermi_level_per_eV_per_atom_of_its_element": {"La 5d": 0.12, "La 4f": 0.053, "Ga 4s": 0.046, "Ga 4p": 0.22, "Bi 6s": 0.02, "Bi 6p": 0.28}}, "ground_state": {"method": "r²SCAN+rVV10", "program": "our DFT code", "energy_above_hull_meV_per_atom": 0, "magnetic_order": "none"}, "notes_on_the_results": {"notes": ["Part of La 5d lies far down, among the s bands, which pull its lower mark down to −8.2 eV, and can pull its centre too, which comes out at −2.16 eV, so neither is given as a value.", "Part of Ga 4p lies far down, among the s bands, which pull its lower mark down to −9.9 eV, and can pull its centre too, which comes out at −3.53 eV, so neither is given as a value.", "Within 1.5 eV of the Fermi level the density of states, per eV and atom and averaged over about 0.1 eV, is highest (1.03) at −0.85 eV. It stays above half of that from −2.98 to −0.63 eV, which reaches beyond those 1.5 eV. Within 1.5 eV of the Fermi level it is lowest (0.22) at +0.15 eV."]}, "run_times": {"this_property": ["Our DFT code, r²SCAN+rVV10 single point with density of states (24 atoms, 72 k-points, 540-point k-mesh for the density of states): 74 s on 16 vCPUs (AMD EPYC)."]}}